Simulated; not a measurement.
{"formula": "Ba4Ta2O9", "space_group": "P6_3/m", "property": "point defect", "of": {"defect": "K on Ba's site", "site": ["Ba", "4f", "1/3", "2/3", 0.1336]}, "method": {"name": "r²SCAN supercell at one k-point, searched from several starting structures in PBEsol, corrected for its size, and set against HSE06's band edges", "program": "VASP 6.6.1, with our DFT code for the band edges and the permittivity, and pydefect 0.10.1 for the correction", "known_error": "Twenty-four acceptors' levels were 0.26 eV from measured ones on average, and mostly too deep; formation energies were 0.5 eV off for Schottky and Frenkel pairs, nearly all in halides, and a like calculation of neutral oxygen vacancies was 0.8 eV off."}, "notes": ["Charges from +1 to −1 were calculated, in a supercell of 90 atoms whose images lie 10.6 Å apart. There, at one mean-value k-point, away from Γ, VASP relaxed twelve defect structures with PBEsol, and then, with r²SCAN, the best at each charge that the defect held. A relaxation stops, often at its first step in the second functional, once it is predicted to gain under 4 meV more in the first or 8 meV in the second, and that gain is counted. One that runs out of steps may have up to 50 meV left. The size correction (after Kumagai and Oba) uses a static permittivity of 13.6 to 18.7 by axis. Of three sites it is on the one that is lowest at a charge of −1, by 0.32 and 0.37 eV in PBEsol. Its other charges were started only there, and on another site its levels may differ.", "This K has no valence electron left to give once the defect's charge is −1, so at +1 the further holes are on the host's atoms. Only the nearest neighbours are listed, so longer bonds may be left out. In such a compound of Ta, HSE06's gap may be too wide as well as too narrow, and the levels' depths err with it. The edges' error also passes into the formation energies of charged states, and of those with a shallow or localised carrier.", "The remaining notes are on the crystal's structure and ground state.", "In a wide-gap oxide of Ti, V, Nb, Ta, Mo or W, the gap in r²SCAN is typically 0 to 15% below the measured edge of absorption, by our tests."], "structure": {"cell": {"a": 6.095, "c": 16.528}, "sites": [["Ba", "2a", 0, 0, 0.25], ["Ba", "2b", 0, 0, 0], ["Ba", "4f", "1/3", "2/3", 0.1336], ["Ta", "4f", "1/3", "2/3", 0.6596], ["O", "6h", 0.4738, 0.046, 0.25], ["O", "12i", 0.1089, 0.3562, 0.6084]], "relaxed_in": "r²SCAN", "starting_structure": "a calculated one from the Materials Project"}, "values": {"host_band_gap_eV": 5.59, "stable_charges": [1, -1], "further_charges_may_be_stable": true, "transition_levels": [{"charges": "+1/-1", "above_valence_band_eV": 1.04, "below_conduction_band_eV": 4.55}], "formation_energy_with_fermi_level_at_valence_band_top_eV": {"+1": 0.26, "0": 1.32, "-1": 2.34}, "formation_energy_with_fermi_level_in_mid_gap_eV": -0.45, "growth_for_these_energies": {"favours_the_defect": "most", "chemical_potentials_from_elements_at_0_K_eV": {"K": -1.87, "Ba": -4.7}, "in_equilibrium_with": ["O₂ gas at 1000 K and 1 bar", "solid KBaTaO₄ from Alexandria"]}}, "ground_state": {"method": "r²SCAN", "program": "our DFT code", "energy_above_hull_meV_per_atom": 0, "magnetic_order": "none"}, "notes_on_the_results": {"notes": ["Aligned by the mean electrostatic potential, HSE06's valence-band top lies 0.73 eV below r²SCAN's, and its conduction-band bottom 0.30 eV above r²SCAN's, whose gap is 4.55 eV with the supercell's settings. These values leave out spin–orbit coupling, which hardly changes the ground state's gap. Unless it is said below, a deep level stays put while those edges move, so its depth changes by that edge's shift.", "The level (+1/−1) takes more than one electron at once, but there the charge 0 lies 0.02 eV higher, so near that a negative U isn't shown.", "At a charge of −1, it has 6 O at 2.77 to 2.92 Å, where Ba had 6 O at 2.66 to 2.79 Å. At a charge of +1, it has 6 O at 2.62 to 3.14 Å, where Ba had 6 O at 2.66 to 2.79 Å (of which 1 O is now 3.26 Å away), and lies 0.7 Å off the site, and 2 O atoms have moved 1.0 Å off their sites, and two O have formed a bond of 1.53 Å.", "The following capture's numbers are only for information, and aren't settled, since its level may in truth be shallow. At a charge of 0 the defect can capture an electron from the conduction-band bottom, which frees 4.57 eV. The atoms then move, by 8.5 amu^½ Å in mass-weighted distance, and give 1.46 eV to phonons, so the emission peaks at 3.11 eV. Of that relaxation, 0.29 eV is the correction for the cell's size, mostly for the ions' polarisation beyond it. The motion and its forces are only those within the cell. By the forces that set off that motion, the phonons' mean energy is 46 meV, and so the Huang–Rhys factor is 32. That makes the band 0.61 eV wide at half its height in the cold, and 0.72 eV at 300 K. The two states' parabolas cross 1.7 eV up, which is the classical barrier to capture without light. Any error in HSE06's gap passes into these energies. This capture is at the level (0/−1), 1.02 eV above the valence-band top and 4.57 eV below the conduction-band bottom. That isn't among the levels above, since the state at a charge of 0 misses being stable by 0.02 eV where it comes nearest. In that state, with one unpaired electron and 81% of the atoms' spin on two O, it has 6 O at 2.62 to 3.00 Å, where Ba had 6 O at 2.66 to 2.79 Å, and lies 0.3 Å off the site, and one O atom has moved 0.8 Å off its site.", "O₂ is taken as no richer than at 1000 K and 1 bar, and all else is at 0 K. With the Fermi level less than 3.25 eV below the conduction-band bottom its energy is below zero, so it would form until it had pushed the Fermi level back.", "The remaining notes are on the crystal's structure and ground state.", "The crystal's relaxation began in space group P2_1/c with 60 atoms in the primitive cell, and ended within 0.03 Å of the higher symmetry of space group P6_3/m."]}, "run_times": {"this_property": ["Our DFT code, HSE06 single point with band energies (30 atoms, 18 k-points, bands at 1 k-point): 2.2 min on 16 vCPUs (AMD EPYC).", "Our DFT code, r²SCAN single point with band energies (30 atoms, 50 k-points, bands at 4 k-points): 20 s on 4 vCPUs (AMD EPYC).", "Our DFT code, r²SCAN DFPT Γ-point phonons, permittivity and Born charges with their ground state (30 atoms, 32 k-points, further k-points of its own for the field's response): 2.1 min on 16 vCPUs (AMD EPYC).", "pydefect, finite-size charge corrections, 13 runs: 2 to 4 s each on 4 vCPUs (AMD EPYC), summing to 40 s.", "Its runs, timed or not, include those on the perfect crystal, and any on an element, but not those behind its hull of competing phases."]}}